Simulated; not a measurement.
{"formula": "PdTe2", "space_group": "C2/m", "property": "orbital make-up of the electronic states", "method": {"name": "r²SCAN+rVV10, with Löwdin's projections of the states", "program": "our DFT code", "known_error": "In our tests on 61 crystals, our DFT code and VASP agreed within 0.05 eV on a centre and 1 point on a share nine times in ten, but another choice of orbitals often changes a share by 10 to 60% of itself, and typically moves a centre by 0.1 eV, or by 0.3 for an early metal's d and 0.7 for a metal's p."}, "notes": ["Our DFT code projects the states on free atoms' orbitals, made orthogonal by Löwdin's method, and our own script averages over energy, so counts and shares are approximate.", "A shell's centre is the mean energy of the middle 80% of its filled states, over all its element's atoms, and its marks are the means around their 10% and 90% points. Its count includes its share of the bonds, so a formally empty shell has one too.", "Energies are from the Fermi level, and states are counted down to −12 eV, or −17 for Te 5s and Te 5p. A shell may have gaps between its marks, so its centre is a mean and needn't be a level. Weight in a distant band can pull a mark far out, and the centre too.", "Densities of states are of both spins, and are converged to about 5%, except beside narrow peaks and in dips. Those at the Fermi level are averaged over about 0.1 eV, so beside a steep edge they take in its tail.", "The rest of the states lies in shells that aren't named, such as most elements' outer s, or in no orbital, as between the atoms. Most metals' empty p shells aren't projected on, so their neighbours' counts and shares take in part of that weight.", "These states are calculated without spin–orbit coupling, which would split Te 5p."], "structure": {"cell": {"a": 20.728, "b": 4.081, "c": 5.35, "beta": 90.48}, "sites": [["Pd", "2a", 0, 0, 0], ["Pd", "4i", 0.3373, 0, 0.5123], ["Te", "4i", 0.1216, 0, 0.1986], ["Te", "4i", 0.2164, 0, 0.754], ["Te", "4i", 0.4565, 0, 0.2898]], "relaxed_in": "r²SCAN+rVV10", "starting_structure": "a calculated one from the Alexandria database"}, "values": {"filled_shells": {"Pd 4d": {"electrons_per_atom": 9.2, "centre_eV": -3.75, "lower_mark_eV": -5.4, "upper_mark_eV": -2.1}, "Te 5s": {"electrons_per_atom": 1.9, "centre_eV": -11.87, "lower_mark_eV": -13.3, "upper_mark_eV": -6.6}, "Te 5p": {"electrons_per_atom": 4.1, "centre_eV": -3.7, "lower_mark_eV": -6.0, "upper_mark_eV": -1.0}}, "states_at_the_fermi_level_per_eV_per_atom": 0.47, "mean_states_per_eV_per_atom_in_ranges_from_the_fermi_level": {"−1.5 to 0 eV": 0.47, "−0.3 to 0 eV": 0.44, "0 to 0.3 eV": 0.54, "0 to 1.5 eV": 0.62}, "shares_at_the_fermi_level_percent": {"Te 5p": 66, "Pd 4d": 25, "Te 5s": 5, "the rest": 4}, "states_at_the_fermi_level_per_eV_per_atom_of_its_element": {"Pd 4d": 0.35, "Te 5s": 0.036, "Te 5p": 0.47}}, "ground_state": {"method": "r²SCAN+rVV10", "program": "our DFT code", "energy_above_hull_meV_per_atom": 36, "magnetic_order": "none"}, "notes_on_the_results": {"notes": ["Within 1.5 eV of the Fermi level the density of states, per eV and atom and averaged over about 0.1 eV, is highest (0.73) at +0.85 eV. Within 1.5 eV of the Fermi level it is lowest (0.37) at −0.70 eV.", "The remaining notes are on the crystal's structure and ground state.", "The crystal lies 36 meV per atom above another structure of this formula, a measured one (COD 2004955) in space group P-3m1."]}, "run_times": {"this_property": ["Our DFT code, r²SCAN+rVV10 single point with density of states (9 atoms, 567 k-points, 3,072-point k-mesh for the density of states): 72 s on 16 vCPUs (AMD EPYC)."]}}